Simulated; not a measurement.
{"formula": "SrNiNpS3", "space_group": "Cmcm", "property": "magnetic ordering temperature, exchange couplings and magnons", "method": {"name": "r²SCAN linear response, with a classical Monte Carlo", "program": "The DFT code and UppASD 6.0.2", "known_error": "On insulators it came within a fifth of the measured ordering temperature for 10 of 16 in our first test, but within a quarter for only 3 of 11 in a second, where it gave 0.5 to 5 times the measured one."}, "notes": ["These values belong to the calculated collinear order, which may well not be the real one, and another order would have others.", "The spins are turned slightly, with all the electrons free to relax, and the energy is mapped on E = −Σ J e·e over pairs of unit vectors, so a positive J favours parallel spins.", "The response is on a k-mesh of 108 points, with 132 empty bands and a smearing of 0.05 eV.", "The Curie–Weiss temperature is much rougher than an ordering temperature, and can have the wrong sign where couplings compete.", "For Cr, Mn, Fe and Ni, r²SCAN's couplings are about 1.1 to 1.7 times too strong (judging by Alaei et al., arXiv:2504.15764). Classical spins order too low, which partly hides that in the temperature.", "The remaining notes are on the crystal's structure and ground state.", "A partly filled 5f shell has several states in r²SCAN, and a calculation can end in one that is up to 0.1 eV per atom above the lowest, with another gap and another ranking of the magnetic orders.", "The ground state's moments on neptunium are the spins alone, without the orbital moments that spin–orbit coupling brings. The real moments on neptunium, and their order, may be quite different, or they may vanish.", "r²SCAN puts the filled 5f levels of neptunium too high and the empty ones too low, so the real gap may be much wider than r²SCAN's.", "The ground state's two gaps alone don't show whether spin–orbit coupling has inverted the bands.", "r²SCAN can choose the wrong magnetic order, or give one to a crystal that really has none."], "caution": "Some of these results are doubtful; see the notes after them.", "values": {"curie_temperature_K": null}, "structure": {"cell": {"a": 3.917, "b": 12.869, "c": 10.181}, "sites": [["Sr", "4c", 0, 0.2565, 0.25], ["Ni", "4c", 0, 0.5268, 0.25], ["Np", "4a", 0, 0, 0], ["S", "4c", 0, 0.9309, 0.25], ["S", "8f", 0, 0.3632, 0.5756]], "relaxed_in": "r²SCAN", "starting_structure": "a calculated one from the Alexandria database"}, "ground_state": {"method": "r²SCAN", "program": "dft", "energy_above_hull_meV_per_atom": 21, "magnetic_order": "ferrimagnetic", "kind_of_order_is_decided_in_this_method": false}, "notes_on_the_results": {"notes": ["Because of the f moments of Np, none of the figures below is given as a value.", "In this calculation it is an insulator, with a gap of 0.18 eV. That is judged on a k-mesh, between whose points so narrow a gap may close. Its spins are Ni 0.30 and Np 3.29 μB, with what they induce around them. Spin–orbit coupling is left out, and the functional describes the f moments of Np badly, so what follows may be far from the truth.", "The chief couplings in meV, each with the first atom's number of such neighbours and how their spins lie: Ni–Np −23.2 (4 at 3.23 Å, opposed), −0.35 (2 at 7.24 Å, opposed); Ni–Ni −1.0 (2 at 3.92 Å, parallel), +1.4 (4 at 6.46 Å, parallel); Np–Np −5.7 (2 at 3.92 Å, parallel), −2.0 (2 at 5.09 Å, parallel), −2.5 (4 at 6.42 Å, parallel).", "All of one atom's couplings add up to: Ni +99.4, Np +66.3 meV. In such a sum each counts as positive where it favours this order. The model fades them out between 7 and 14 Å, and each sum is of the faded ones, though the chief couplings are given whole. In the model, parallel spins lie 95 meV per spin above this order, with the structure held.", "In the model this order is stable against every small turn, so no spiral, canting or other order lies lower.", "In a classical Monte Carlo (UppASD) it orders at 152 K, against 326 K in mean field. In one direction its order has next to no stiffness, since its layers or chains are hardly coupled or since couplings cancel, and a lone layer or chain of such spins never quite orders. So the Monte Carlo's figure is only an estimate: the temperature at which the order spreads across the finite sample that was simulated, or across one of its layers. Whether and where the real crystal orders would depend on its anisotropy and on quantum fluctuations, which are left out. The Curie–Weiss temperature is −175 K for these classical spins. In a ferrimagnet the Curie–Weiss temperature describes only the susceptibility far above the transition, and says little about the transition itself.", "Magnons, by UppASD's linear spin-wave theory without anisotropy: their band is 745 meV wide, and the stiffness D of ħω = Dq² is 85 meV Å², the geometric mean of three principal values that run from 15 to 300. That is an exchange stiffness A of 0.80 pJ/m. The highest magnons lie above this calculation's gap of about 0.18 eV, though the theory assumes that they lie far below the electrons' own excitations. So their bandwidth may be far too high.", "With the same couplings, quantum spins that all had one S would have mean-field and Curie–Weiss temperatures (S + 1)/S times as large as these classical ones. But the model's moments differ in size, and if the real spins do too, no such factor holds.", "The remaining notes are on the crystal's structure and ground state.", "The magnetic order is undecided, since the lowest states are too close to rank with confidence.", "The gap depends on the order: in r²SCAN and on the same k-points, another state, with opposed spins and no net moment, has a gap that is 0.12 eV wider."]}, "run_times": {"this_property": ["r²SCAN single point (12 atoms, 81 k-points, spin-polarised, light settings): 8.0 min on 4 vCPUs (Intel Xeon).", "r²SCAN single point with exchange couplings (12 atoms, 108 k-points, spin-polarised): 4.2 min on 16 vCPUs (AMD EPYC).", "UppASD, classical Heisenberg Monte Carlo temperature scan with the model's ground state and spin waves (4 spins and 362 couplings per cell, supercells of some thousands of spins): 24 s on 16 vCPUs (AMD EPYC).", "Together these used 1.8 vCPU-hours."]}}